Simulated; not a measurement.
{"material": "amorphous SiO₂/largely crystalline HfO₂ with an oxide layer of Tm, at 3.6×10¹⁴ cations/cm²", "family": "thinner and thicker dipole layers between amorphous silica and largely crystalline hafnia", "design": {"dopant": "Tm", "codopant": null, "share": 50, "cations": 4}, "added_cations_1e14_per_cm2": {"Tm": 3.63}, "method": "Learned potentials made this structure. NEP89 quenched the two films, and PET-MAD relaxed them, and then, with every mass set to 25 u, melted the middle of the stack at 5000 K, held it at 3200 K for 4.5 ps, cooled it to 1400 K in 9 ps and then to 100 K, and relaxed it. r²SCAN in our DFT code at 500 eV (PAW, Γ point, dipole correction) then relaxed it for up to 12 steps, towards 0.12 eV/Å. Atoms tagged 0 stayed where the potentials put them, and those tagged 2 moved as one body. The undoped stacks' and crystalline oxides' values were calculated beforehand in our DFT code, with the same PAW files. A threshold shift is the vacuum step of a blank, which is the same stack with a layer of HfO₂, less this stack's. The learned potential is poor for open 4f shells, so it melted Lu in place of Tm, and only the DFT relaxation tells the two apart. There Tm is trivalent, with its 4f electrons held in the core, so their levels are left out of the gap. The blank's layer has as many cations as this one. What HSE06 adds to the blank is taken from a blank with eight. No cell was tested for whether bonds still join the silica to the hafnia.", "check_against_measurements": "At this dose the method failed its check. With La, Al and Y, mean shifts from the blank were 0.165 V off, where predicting no shift gives 0.166, though the three came out in the measured order. From the stack with no layer, which wasn't the check's zero, they were 0.05 V off. The measured values were interpolated or scaled from other doses, and the other elements and quantities are unchecked at this one. No measured shift was compared for Tm.", "limits": "There is no silicon channel, gate metal or fixed charge, and the layer was put at the interface by hand. The potentials have no explicit long-range electrostatics. PET-MAD's energies favour large dipoles more than r²SCAN's do, so it probably exaggerates differences between layers. The slab's free faces can set its gap. The melt's height is fixed by an assumed volume for each oxide, which the added thickness mostly repeats.", "note": "This is one small glass. Its step scatters from glass to glass by 0.6 to 1.2 V, depending on the layer, so only the mean of many is a prediction. A state's shares are as our DFT code divides it among the atoms, and another division would give other shares.", "caution": "Some of these results are doubtful; see the notes after them.", "zero_of_the_shifts": "The blank only adds HfO₂ to HfO₂, which should shift nothing, yet its vacuum step lies 0.21 ± 0.05 V from that of the stack with no layer, for an unknown cause. So the zero of these shifts is unsure by about that much, and those from the blank were mostly more negative than the measured ones. This layer's mean shift is negative from the blank and positive from the stack with no layer, so the calculation doesn't show which way it moves a threshold.", "threshold_shift_of_all_cells_V": {"mean": -0.012, "standard_error": 0.068, "cells": 128, "mean_from_the_stack_with_no_layer": 0.201}, "r2SCAN": {"vacuum_step_hafnia_less_silica_eV": -2.302, "slab_gap_eV": 3.661, "highest_filled_state_shares": {"O": 0.95, "Si": 0.04, "Hf": 0.0, "Tm": 0.01}, "lowest_empty_state_shares": {"O": 0.39, "Si": 0.0, "Hf": 0.61, "Tm": 0.0}, "threshold_shift_V": 0.416, "largest_force_left_eV_per_angstrom": 0.096, "dopants": {"Tm": {"effective_coordination_number": 5.57, "oxygen_bond_angstrom": 2.242, "share_of_its_oxygens_on_Si": 0.77, "share_of_its_oxygens_on_Hf": 0.5}}, "Si_O_Si_bridges": 39, "oxygens_on_one_Si": 18, "O_O_bonds": 0}, "structure_from_the_learned_potentials": {"cell_angstrom": [10.5, 10.5, 28.0], "elements": "O O Si O Si Si Si O O O O Si O O O O O O O Si O Si O Si O Si Si O O Si O Si O O O O O Si O O Si O Si Si O O Si O O O O Si Si O O O Si O Si O O O O O O O O Si O Si Si O Hf O O Hf O Hf O O Hf O Hf O O O O O Hf Hf O O Hf O O O O Hf O O Hf O O O O O O O Hf Hf O O O O Hf O Hf O Hf Hf O O Hf Hf Hf O O Hf O O Hf O Hf O O O O Hf O Hf O O O O Tm Tm O O O O O O Tm Tm", "tags": "0111000110110110100101010110110110111100010001011111101100011000100111012211111112222121122112112121121111221221212222211222112122222111221121211111111111", "positions_angstrom": [[1.367, 3.552, 9.054], [4.28, 4.934, 12.748], [6.865, 4.92, 9.638], [9.674, 7.413, 13.455], [2.68, 0.043, 7.259], [1.785, 3.06, 7.558], [7.221, 2.867, 5.943], [2.203, 1.699, 13.207], [7.78, 9.01, 11.642], [1.906, 1.447, 7.491], [2.418, 9.769, 12.636], [2.392, 0.707, 11.887], [5.672, 4.278, 8.646], [7.427, 1.594, 14.42], [1.208, 0.867, 10.816], [3.459, 10.0, 8.605], [6.495, 0.792, 10.987], [0.466, 3.497, 6.632], [2.461, 7.602, 8.584], [1.068, 1.98, 14.423], [6.526, 1.433, 5.541], [8.293, 7.705, 12.59], [8.234, 2.994, 7.295], [7.664, 10.211, 10.541], [9.153, 5.465, 6.565], [3.148, 8.32, 12.284], [5.832, 1.506, 14.638], [6.089, 9.77, 6.775], [9.104, 0.441, 10.356], [5.22, 1.635, 11.476], [8.081, 5.749, 8.883], [0.043, 10.214, 10.596], [0.114, 5.249, 10.595], [5.876, 3.805, 6.156], [10.048, 1.881, 13.9], [10.444, 9.411, 11.942], [5.767, 5.642, 10.632], [1.582, 4.405, 10.464], [10.291, 7.312, 7.878], [7.688, 7.738, 7.353], [4.943, 3.433, 7.466], [1.292, 0.688, 15.385], [8.811, 6.591, 7.686], [9.366, 3.856, 6.412], [3.839, 0.305, 6.111], [3.685, 8.353, 10.748], [5.399, 0.698, 6.508], [3.129, 5.035, 10.27], [8.343, 6.512, 11.481], [1.813, 5.956, 15.302], [1.795, 8.574, 15.629], [2.654, 7.244, 15.924], [9.082, 5.038, 11.375], [5.242, 8.067, 8.565], [7.934, 4.105, 10.616], [1.737, 3.96, 12.027], [3.756, 8.474, 9.137], [8.5, 3.417, 5.023], [6.584, 8.789, 7.943], [5.014, 3.156, 10.988], [8.474, 6.772, 19.213], [1.533, 9.385, 6.962], [3.312, 3.668, 7.256], [7.314, 9.8, 8.992], [5.156, 1.698, 13.12], [0.505, 9.265, 9.355], [5.182, 1.82, 7.698], [8.929, 1.095, 14.81], [9.507, 4.59, 12.84], [4.498, 4.752, 11.163], [1.046, 8.33, 8.141], [7.12, 7.733, 13.768], [8.489, 9.545, 21.443], [4.991, 0.48, 22.97], [6.996, 6.534, 17.167], [1.699, 10.359, 17.137], [10.226, 9.523, 17.42], [6.764, 7.856, 18.768], [9.08, 10.004, 14.69], [5.062, 9.306, 19.304], [10.224, 2.662, 18.854], [10.236, 5.413, 21.161], [1.485, 4.294, 21.447], [3.239, 0.157, 21.158], [3.237, 5.404, 21.152], [3.326, 1.234, 17.26], [10.239, 0.162, 21.15], [4.972, 3.992, 19.232], [1.369, 4.909, 17.057], [6.739, 6.88, 22.543], [1.487, 0.479, 22.971], [1.526, 8.925, 19.224], [5.03, 0.15, 17.621], [1.484, 2.921, 22.921], [3.463, 9.255, 17.355], [4.467, 8.396, 13.226], [4.984, 2.922, 22.925], [8.534, 5.328, 17.795], [3.237, 2.878, 20.965], [4.294, 7.14, 15.69], [6.728, 2.658, 18.839], [8.486, 5.732, 22.977], [2.037, 7.269, 12.747], [1.456, 3.999, 19.192], [10.41, 6.418, 17.617], [10.105, 3.915, 17.232], [10.238, 8.135, 20.964], [6.738, 8.134, 20.96], [5.615, 8.444, 14.731], [10.239, 6.883, 22.549], [4.988, 5.731, 22.966], [8.442, 9.271, 19.258], [10.239, 2.886, 20.963], [6.926, 4.023, 17.392], [3.239, 6.877, 22.54], [3.238, 8.13, 20.956], [10.24, 1.629, 22.545], [6.74, 0.161, 21.153], [6.739, 1.627, 22.548], [3.251, 2.686, 18.741], [9.225, 1.447, 16.38], [8.489, 0.479, 22.971], [1.488, 9.544, 21.442], [3.238, 1.627, 22.549], [10.147, 8.058, 18.823], [5.008, 6.757, 18.874], [8.488, 8.174, 22.916], [3.425, 8.003, 18.908], [4.987, 8.172, 22.914], [8.49, 2.921, 22.918], [4.988, 4.289, 21.446], [6.739, 5.408, 21.155], [8.488, 4.296, 21.448], [3.209, 4.065, 17.243], [6.687, 1.265, 17.326], [6.706, 9.21, 17.217], [1.49, 8.173, 22.915], [4.99, 9.543, 21.442], [1.213, 1.378, 18.535], [8.368, 0.055, 17.533], [1.49, 5.732, 22.972], [8.523, 4.033, 19.365], [6.733, 2.882, 20.967], [8.571, 1.472, 19.001], [0.378, 9.068, 13.903], [0.818, 5.529, 13.245], [4.967, 1.514, 19.134], [3.798, 0.923, 11.144], [5.406, 10.489, 15.219], [5.042, 2.728, 15.328], [2.554, 6.711, 17.536], [1.574, 3.432, 14.955], [5.148, 5.227, 17.384], [3.602, 3.362, 13.865]]}, "structure_after_r2SCAN": {"cell_angstrom": [10.5, 10.5, 28.0], "elements": "O O Si O Si Si Si O O O O Si O O O O O O O Si O Si O Si O Si Si O O Si O Si O O O O O Si O O Si O Si Si O O Si O O O O Si Si O O O Si O Si O O O O O O O O Si O Si Si O Hf O O Hf O Hf O O Hf O Hf O O O O O Hf Hf O O Hf O O O O Hf O O Hf O O O O O O O Hf Hf O O O O Hf O Hf O Hf Hf O O Hf Hf Hf O O Hf O O Hf O Hf O O O O Hf O Hf O O O O Tm Tm O O O O O O Tm Tm", "tags": "0111000110110110100101010110110110111100010001011111101100011000100111012211111112222121122112112121121111221221212222211222112122222111221121211111111111", "positions_angstrom": [[1.367, 3.552, 9.054], [4.347, 4.916, 12.701], [6.872, 4.912, 9.609], [9.738, 7.375, 13.283], [2.68, 0.043, 7.259], [1.785, 3.06, 7.558], [7.221, 2.867, 5.943], [2.37, 1.652, 13.08], [7.885, 9.011, 11.553], [1.906, 1.447, 7.491], [2.505, 9.748, 12.52], [2.525, 0.673, 11.752], [5.672, 4.278, 8.646], [7.606, 1.632, 14.258], [1.327, 0.873, 10.705], [3.459, 10.0, 8.605], [6.615, 0.838, 10.974], [0.466, 3.497, 6.632], [2.461, 7.602, 8.584], [1.234, 1.647, 14.291], [6.526, 1.433, 5.541], [8.359, 7.662, 12.419], [8.234, 2.994, 7.295], [7.742, 10.248, 10.487], [9.153, 5.465, 6.565], [3.213, 8.289, 12.23], [6.0, 1.472, 14.47], [6.089, 9.77, 6.775], [9.168, 0.493, 10.269], [5.306, 1.661, 11.394], [8.081, 5.749, 8.883], [0.099, 10.278, 10.553], [0.163, 5.22, 10.632], [5.876, 3.805, 6.156], [10.219, 1.631, 13.722], [10.47, 9.584, 11.963], [5.806, 5.658, 10.613], [1.636, 4.375, 10.45], [10.291, 7.312, 7.878], [7.688, 7.738, 7.353], [4.943, 3.433, 7.466], [1.424, 0.228, 15.058], [8.811, 6.591, 7.686], [9.366, 3.856, 6.412], [3.839, 0.305, 6.111], [3.778, 8.315, 10.726], [5.399, 0.698, 6.508], [3.159, 5.032, 10.248], [8.405, 6.47, 11.332], [2.235, 5.436, 14.812], [2.039, 8.081, 15.268], [2.949, 6.77, 15.499], [9.072, 4.964, 11.31], [5.242, 8.067, 8.565], [7.93, 4.042, 10.556], [1.79, 3.914, 12.009], [3.756, 8.474, 9.137], [8.5, 3.417, 5.023], [6.584, 8.789, 7.943], [5.042, 3.163, 10.892], [8.765, 6.273, 18.732], [1.533, 9.385, 6.962], [3.312, 3.668, 7.256], [7.314, 9.8, 8.992], [5.246, 1.763, 13.027], [0.505, 9.265, 9.355], [5.182, 1.82, 7.698], [9.049, 1.049, 14.693], [9.458, 4.53, 12.789], [4.544, 4.747, 11.12], [1.046, 8.33, 8.141], [7.194, 7.576, 13.572], [8.792, 9.014, 20.908], [5.294, -0.051, 22.435], [7.313, 6.064, 16.636], [2.012, 9.868, 16.803], [10.519, 9.064, 16.908], [7.032, 7.331, 18.225], [8.998, 9.917, 14.784], [5.384, 8.799, 18.8], [10.398, 2.085, 18.248], [10.54, 4.882, 20.626], [1.788, 3.763, 20.912], [3.542, -0.374, 20.623], [3.54, 4.873, 20.617], [3.584, 0.8, 16.813], [10.542, -0.369, 20.615], [5.305, 3.504, 18.694], [1.635, 4.441, 16.677], [7.042, 6.349, 22.008], [1.79, -0.052, 22.436], [1.835, 8.482, 18.68], [5.296, -0.261, 17.186], [1.787, 2.39, 22.386], [3.816, 8.794, 16.845], [4.472, 8.288, 13.222], [5.287, 2.391, 22.39], [8.833, 4.863, 17.3], [3.54, 2.347, 20.43], [4.592, 6.662, 15.361], [7.065, 2.162, 18.351], [8.789, 5.202, 22.442], [2.008, 7.298, 12.584], [1.756, 3.516, 18.67], [10.662, 6.027, 17.035], [10.355, 3.548, 16.815], [10.54, 7.604, 20.429], [7.041, 7.603, 20.425], [5.779, 8.244, 14.627], [10.542, 6.352, 22.014], [5.291, 5.2, 22.431], [8.683, 8.743, 18.652], [10.542, 2.355, 20.428], [7.319, 3.514, 16.896], [3.542, 6.346, 22.005], [3.541, 7.599, 20.421], [10.543, 1.098, 22.01], [7.043, -0.37, 20.618], [7.042, 1.096, 22.013], [3.562, 2.278, 18.247], [9.543, 1.287, 16.254], [8.792, -0.052, 22.436], [1.791, 9.013, 20.907], [3.542, 1.096, 22.014], [10.427, 7.579, 18.286], [5.302, 6.238, 18.306], [8.791, 7.643, 22.381], [3.766, 7.488, 18.388], [5.29, 7.641, 22.379], [8.793, 2.39, 22.383], [5.291, 3.758, 20.911], [7.042, 4.878, 20.62], [8.792, 3.765, 20.913], [3.516, 3.696, 16.788], [7.0, 0.776, 16.866], [6.85, 8.706, 16.616], [1.793, 7.642, 22.38], [5.292, 9.012, 20.907], [1.488, 0.881, 18.112], [8.642, -0.483, 16.957], [1.793, 5.201, 22.437], [8.815, 3.508, 18.864], [7.036, 2.351, 20.432], [8.816, 0.888, 18.599], [0.535, 8.953, 13.798], [0.775, 5.573, 13.022], [5.263, 1.051, 18.68], [3.937, 0.873, 11.031], [5.58, 10.41, 14.914], [5.299, 2.729, 15.23], [2.748, 6.276, 17.103], [1.685, 2.979, 15.054], [5.528, 4.647, 16.733], [3.606, 3.419, 13.88]]}, "notes_on_the_results": {"known_limit": "Where our DFT code holds a lanthanide's 4f shell in the core, it uses pslibrary's PAW files with an added f projector. That projector was set by agreement with VASP, so a repeat in VASP isn't wholly independent. "}, "run_times": ["melt and quench of 2 cells with the learned potential PET-MAD, 64 runs (154 atoms): 1,906 to 5,126 s each on 4 vCPUs (AMD EPYC, Intel Xeon).", "r²SCAN relaxation in our DFT code, 128 runs (154 atoms): 114 to 823 s each on 16 vCPUs (AMD EPYC, Intel Xeon).", "HSE06 single point in our DFT code, 4 runs (154 atoms): 477 to 564 s each on 16 vCPUs (AMD EPYC)."]}